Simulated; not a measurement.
{"formula": "Sc8Ge3PS4", "space_group": "R-3m", "property": "Bader charges", "method": {"name": "r²SCAN, with Bader's analysis of the density", "program": "our DFT code", "known_error": "In our tests on over 100 crystals, our DFT code's and VASP's mean charges of an element differed by 0.01 e in the median, and by about 0.3 e at most, in perchlorates, where our DFT code's match a calculation with all the electrons."}, "notes": ["A Bader charge is not an oxidation state: in a salt it's usually smaller, and in an alloy it also counts how the atoms share the space.", "Our own script averages the atoms' charges, and gives any maximum of the density on a bond between two like atoms of a non-metal or metalloid to those atoms.", "Electrons between the atoms, as in an electride, count as an atom's unless the density has a maximum there."], "values": {"mean_charges_e": {"Sc": 1.65, "Ge": -1.81, "P": -1.82, "S": -1.49}, "mean_basin_volumes_Å3": {"Sc": 11.0, "Ge": 28.9, "P": 27.7, "S": 26.2}}, "structure": {"cell": {"a": 7.556, "c": 18.647}, "sites": [["Sc", "6c", 0, 0, 0.2501], ["Sc", "18h", 0.1659, 0.8341, 0.5816], ["Ge", "9d", 0.5, 0, 0.5], ["P", "3b", 0, 0, 0.5], ["S", "3a", 0, 0, 0], ["S", "9e", 0.5, 0, 0]], "relaxed_in": "r²SCAN", "starting_structure": "a calculated one from the Alexandria database"}, "ground_state": {"method": "r²SCAN", "program": "our DFT code", "energy_above_hull_meV_per_atom": 13, "magnetic_order": "none"}, "run_times": {"this_property": ["Our DFT code, r²SCAN single point with Bader charges (16 atoms, 9×9×9 k-mesh): 20 s on 16 vCPUs (AMD EPYC)."]}}